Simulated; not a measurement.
{"title": "the first reaction of F₂ near the Si–Si back bond of (*Si)₂SiF₂, on Si₀.₅Ge₀.₅(100)-(2×1), with one F on each dimer atom (after 1 F₂), at site 6", "sort": "an etchant's first reaction at a bond", "process": "chemical etching, by neutral molecules or atoms in a vacuum, with no ions, light or solvent", "equation": "the surface + F₂(g) → F (on a further Ge44) + F (on its neighbour Si47 and a further Ge50), with the surface's Si47–Ge50 parted", "notation": "A star marks an atom that is bound to the rest of the solid, a dot a dangling bond, and (g) one molecule or atom in the gas.", "surface": "Si₀.₅Ge₀.₅(100)-(2×1), with one F on each dimer atom. It was made from the H-ended face, with F in place of each H. The surface had already been through (*GeF)(*Si)₂SiF + F₂(g) → (*Si)₂SiF₂ + *GeF₂. Each earlier step gave the lowest such product that a search found, whatever its barrier.", "molecules": ["F₂, fluorine"], "method": {"slab": "The slab was cut from the bulk crystal, with 7 atomic layers and an H-capped back. The lowest 2 layers and their H are held. For this record DFT relaxed all but the 32 held atoms of the slab's 82 (Ge₂₈Si₂₈H₁₆F₁₀), in a periodic cell of 11.07 by 11.07 Å at 90° (1.22 nm²) that is 25 Å high. The cell's sides and the held atoms' places were set beforehand, with our DFT code, another plane-wave PAW code.", "dft": "Plane-wave PAW DFT in VASP 6.6.1, with a cutoff of 500 eV, a 2×2 mesh of k-points shifted from Γ by 0.5 and 0.5 of a step, Gaussian smearing of 0.01 eV and a dipole correction. Each gas is one molecule in a box, at the same cutoff. The PAW datasets are VASP's F_GW_new, Ge_GW, Ge_d, H_GW and Si, whose projectors are applied in real space on slabs. Of an element's two, the one with the d shell as valence is for its atoms in the bonds that the search named, those that leave, those bound to N, O or F before the step, and a gas's. Structures were converged on r²SCAN+rVV10's own forces, to 0.03 eV/Å unless a doubt says otherwise, by our optimiser, in which a learned potential only chooses the next point. Each energy is then a single point from a fresh start, with its total moment held at a whole number. Where a closed shell on a slab had orbitals that polarise easily, or a narrow gap, a start with opposed moments was tried too, and a triplet if that won, if the gap was narrow or, in r²SCAN+rVV10, if one atom had filled and empty levels close together. A molecule with a small gap was tried at other total moments. Other methods began from r²SCAN+rVV10's moments, and on a slab kept an open shell's total. The lowest state is given, and that search can miss a lower one. The values in HSE06-D3(BJ), rev-vdW-DF2 and RPBE are such single points on r²SCAN+rVV10's structures, and not those methods' own minima or saddles. RPBE has no dispersion term, so can put a state that dispersion binds, as it does a large adsorbed molecule, far too high. Short launches in RPBE start each run, seed its spins, and print the charges of r²SCAN+rVV10's orbitals, which they then hold still. Their energies and forces, of which VASP can warn, aren't used. HSE06's exact exchange is on VASP's coarser grid (PRECFOCK = Fast), which by an estimate puts about 1% of such cases off by 0.02 to 0.05 eV, or over 10% of a small value.", "search": "Paths were searched with the potential PET-MAD (PET-MAD-S 1.6, learned from r²SCAN without spin), with D3(BJ) added. From 5 choices of reacting atoms it relaxed 144 poses with the bonds half made, tried to climb from 22 of them to saddles, and drove the bonds from 10 other starts, and found 12 paths, repeats included. The choices were of these sorts: end on; side on. 3 of the lowest paths were then tried in DFT. The record gives one that runs downhill from the gas if there is one, and otherwise the lowest, preferring those without side reactions. Each saddle has a negative curvature in DFT, and was followed down on both sides. A lower path, or another reaction altogether, may exist. Any barrier between the gas and the path's start wasn't searched for in DFT. Beside those counts, a second search from 40 new starts, with another learned potential, offered DFT no further path. Paths that begin after some other reaction were refused.", "zero_point_terms": "They are harmonic, from the vibrations of 7 atoms at and around the reacting bonds, with all the others held. DFT's are from central differences of 0.03 Å, which soften the turning of an X–H, so that a free H₂'s or HF's reads up to about 200i cm⁻¹. "}, "known_errors": ["Where 17 saddles from the same search were set against experiments, mostly for small molecules on silicon and metals, r²SCAN+rVV10's energy from the gas was off by 0.38 eV on average (70% of their mean size), and too low in 16. Against seven measured activation energies of eliminations from silanes, halodisilanes and germanes in the gas, r²SCAN+rVV10 with zero-point terms was off by 0.18 eV on average (8%), and missed our mark on the changes between like reactions (0.28 eV off, or about 100% of their mean size). On those molecules ωB97M-V (7%) and CCSD(T) (5%) met our marks. The highest step of one atom's removal didn't predict the measured activation energies of eight whole etches of Si and SiO₂, and missed our mark. Three of those, all by halogens or their atoms, had a stage for which no path to a stable product was found, and the other five were off by 0.8 eV on average (about 80%). These checks, and any counts of repeated searches, are from calculations in our DFT code, another code. The quickest 26 of 28 steps that were searched afresh in both codes had the same sort of outcome, though in one a search found only a part of the path. Their r²SCAN+rVV10 barriers and other energies differed by a mean 0.018 eV (under 2%), and by at most 0.05 eV but for two reaction energies (0.13 and 0.28 eV), whose searches probably found different products. The other 2 weren't compared.", "In a random 44 steps with a whole barrier, a harder search from another seed moved that by a mean 0.04 eV (3%), and lowered no highest saddle by over 0.05 eV, but in two it found only a barrier 0.3 or 0.5 eV (5 or 48%) higher. Of eight with a partial or stray path, it lowered one by 1.05 eV (75% of those barriers' mean). Of 11 with no barrier, it gave a saddle in one. ", "Energies are electronic ones, extrapolated to no smearing, with no zero-point, thermal or entropy terms and no spin–orbit coupling. They hold for this slab and coverage, and the slab's size wasn't varied for this case.", "A surface that earlier steps prepared may not be in its lowest form. ", "Only this bond was searched, so the etchant may react more easily at another. "], "doubts": ["The alloy is one random arrangement, with each layer half Ge and every dimer Si–Ge, whereas Ge gathers at a real face.", "Some of these results are doubtful; see the notes after them."], "reacting_bonds": {"mechanism_searched": "A search for the cleavage of just this bond found no path from the whole etchant and surface. So this one asked only for one F–F bond's parting beside it, and the equation tells what followed.", "how_the_search_began": "end on", "bonds_to_break": ["F83–F84"], "pairs_that_the_search_drew_together": ["Si47–F83"]}, "outcome": "One saddle was found on the path.", "values": [{"quantity": "barrier", "definition": "The energy of the saddle less that of the path's start.", "eV": {"r²SCAN+rVV10": 0.07, "HSE06-D3(BJ)": 0.11, "rev-vdW-DF2": 0.05, "RPBE": 0.13}, "agreement": "The slab's 3 methods with dispersion span 0.06 eV.", "zero_point_term_to_add_eV": {"r²SCAN+rVV10": -0.02}}, {"quantity": "saddle's energy from the gas", "definition": "The energy of the saddle less that of the reactants apart. It's negative where the saddle lies below the gas's level.", "eV": {"r²SCAN+rVV10": -0.16, "HSE06-D3(BJ)": 0.11, "rev-vdW-DF2": -0.09, "RPBE": 0.35}, "agreement": "The slab's 3 methods with dispersion disagree on the sign, and span 0.27 eV, or 169% of r²SCAN+rVV10's value. RPBE, without dispersion, has the opposite sign to r²SCAN+rVV10.", "zero_point_term_to_add_eV": {"r²SCAN+rVV10": 0.0}}, {"quantity": "reverse barrier", "definition": "The energy of the saddle less that of the path's end.", "eV": {"r²SCAN+rVV10": 4.83, "HSE06-D3(BJ)": 4.68, "rev-vdW-DF2": 4.71, "RPBE": 4.4}, "agreement": "The slab's 3 methods with dispersion span 0.15 eV, or 3% of r²SCAN+rVV10's value.", "zero_point_term_to_add_eV": {"r²SCAN+rVV10": -0.04}}, {"quantity": "largest rise", "definition": "Each method's own largest rise from one state to a later one, between the reactants and the products, among the states that it calculated. In r²SCAN+rVV10 it's from the path's start to the saddle.", "eV": {"r²SCAN+rVV10": 0.07, "HSE06-D3(BJ)": 0.11, "rev-vdW-DF2": 0.05, "RPBE": 0.35}, "agreement": "The slab's 3 methods with dispersion span 0.06 eV.", "zero_point_term_to_add_eV": {"r²SCAN+rVV10": -0.02}}, {"quantity": "adsorption energy", "definition": "The energy of the path's start less that of the reactants apart. It's negative where the gas binds, before it reacts. Only places near the reacting sites were searched.", "eV": {"r²SCAN+rVV10": -0.22, "HSE06-D3(BJ)": 0.0, "rev-vdW-DF2": -0.14, "RPBE": 0.22}, "agreement": "The slab's 3 methods with dispersion span 0.22 eV, or 100% of r²SCAN+rVV10's value. RPBE, without dispersion, has the opposite sign to r²SCAN+rVV10.", "zero_point_term_to_add_eV": {"r²SCAN+rVV10": 0.02}}, {"quantity": "reaction energy", "definition": "The energy of the path's end less that of the reactants apart. It's negative where the step releases energy. The product is the minimum in which this path ends, and may not be the lowest.", "eV": {"r²SCAN+rVV10": -4.99, "HSE06-D3(BJ)": -4.58, "rev-vdW-DF2": -4.8, "RPBE": -4.06}, "agreement": "The slab's 3 methods with dispersion agree on the sign, and span 0.41 eV, or 8% of r²SCAN+rVV10's value. RPBE, without dispersion, has the same sign as r²SCAN+rVV10.", "zero_point_term_to_add_eV": {"r²SCAN+rVV10": 0.04}}], "rate_constants": {"about": "log₁₀ of rates in s⁻¹ over one saddle at one site, by harmonic transition-state theory. Each takes its method's energies, and r²SCAN+rVV10's quantum vibrations of the atoms that the zero-point terms cover, with those under 50 cm⁻¹ raised to that. The spread is that of the methods with dispersion. It isn't the whole error, since tunnelling, other paths, anharmonic motion and the other atoms' entropy are left out. None is given where a barrier is too low for the theory, or from a molecule that the method binds by under 3kT. They haven't been checked against measurements, and aren't rates of growth or etching.", "tables": [{"of": "From the gas over the saddle. It's for a free site and an ideal gas at 1 Torr, and holds while adsorbed molecules mostly desorb again. None is given where they would mostly fill the site.", "rates": [{"celsius": 25, "log10_per_second": {"r²SCAN+rVV10": null, "HSE06-D3(BJ)": 0.9, "rev-vdW-DF2": 4.2, "RPBE": -3.2}}, {"celsius": 250, "log10_per_second": {"r²SCAN+rVV10": 4.5, "HSE06-D3(BJ)": 1.9, "rev-vdW-DF2": 3.8, "RPBE": -0.4}, "spread_in_decades": 2.6}, {"celsius": 600, "log10_per_second": {"r²SCAN+rVV10": 4.2, "HSE06-D3(BJ)": 2.6, "rev-vdW-DF2": 3.7, "RPBE": 1.2}, "spread_in_decades": 1.6}]}, {"of": "From the path's start over the saddle. The molecule can desorb instead, so this doesn't rank gases by how readily they react.", "rates": [{"celsius": 25, "log10_per_second": {"r²SCAN+rVV10": 11.7, "HSE06-D3(BJ)": null, "rev-vdW-DF2": null, "RPBE": null}}, {"celsius": 250, "log10_per_second": {"r²SCAN+rVV10": 12.1, "HSE06-D3(BJ)": null, "rev-vdW-DF2": null, "RPBE": null}}]}, {"of": "Backwards from the path's end over the saddle. ", "rates": [{"celsius": 25, "log10_per_second": {"r²SCAN+rVV10": -67.7, "HSE06-D3(BJ)": -65.2, "rev-vdW-DF2": -65.7, "RPBE": -60.5}, "spread_in_decades": 2.5}, {"celsius": 250, "log10_per_second": {"r²SCAN+rVV10": -32.6, "HSE06-D3(BJ)": -31.2, "rev-vdW-DF2": -31.5, "RPBE": -28.5}, "spread_in_decades": 1.4}, {"celsius": 600, "log10_per_second": {"r²SCAN+rVV10": -14.0, "HSE06-D3(BJ)": -13.1, "rev-vdW-DF2": -13.3, "RPBE": -11.5}, "spread_in_decades": 0.9}]}]}, "notes": ["In the potential, 9 of the 12 paths that were found reached the product with no saddle."], "states": {"about": "All of these are r²SCAN+rVV10's, unless a key names another method. An atom's number is its place in the cell, and a bonded neighbour is any atom within about 1.3 times the sum of the covalent radii, which at a saddle can be a mere contact. Energies count from the surface before the step, with any arriving gas far away. An imaginary wavenumber is from DFT's curvature along a direction that the optimiser's model gave, so its size is roughly a lower limit. A slab's gap and edges are those of the whole thin slab at its k-points, surface states and underside included, so they aren't the material's own. Those points omit Γ, so they can overstate even the slab's gap, and serve only to compare states. Where a molecule has no bound empty level, its LUMO is a state of its box. The dipole is the whole cell's, and is positive where its positive end is on top. Bader's charges are left out where their basins were doubtful, and on a slab with covalent bonds between like atoms, where their signs can mislead. Hirshfeld's are on another scale, and are usually several times smaller. ", "in_order": [{"state": "the surface before the step", "is": "a minimum", "bonded_neighbours_Å": {"Si47": "Si55 2.33, Ge38 2.39, Ge39 2.39, Ge50 2.40"}, "hirshfeld_charges_e": {"Si47": -0.01}, "gap_eV": {"r²SCAN+rVV10": 1.49, "HSE06-D3(BJ)": 1.91}, "band_edges_from_the_vacuum_eV": {"r²SCAN+rVV10": {"highest_filled": -7.05, "lowest_empty": -5.56}, "HSE06-D3(BJ)": {"highest_filled": -7.36, "lowest_empty": -5.45}}, "dipole_e_Å": -1.42}, {"state": "the arriving gas", "is": "a molecule of F₂", "lengths_Å": {"F83–F84": 1.4}, "bonded_neighbours_Å": {"F83": "F84 1.40", "F84": "F83 1.40"}, "hirshfeld_charges_e": {"F83": 0.0, "F84": 0.0}, "homo_lumo_gap_eV": {"r²SCAN+rVV10": 4.66, "HSE06-D3(BJ)": 7.13}}, {"state": "the path's start", "is": "a minimum", "energy_eV": -0.22, "lengths_Å": {"F83–F84": 1.42, "Si47–F83": 3.63}, "bonded_neighbours_Å": {"Si47": "Si55 2.34, Ge38 2.39, Ge39 2.39, Ge50 2.41", "F83": "F84 1.42", "F84": "F83 1.42"}, "hirshfeld_charges_e": {"Si47": -0.01, "F83": 0.01, "F84": 0.02}, "gap_eV": {"r²SCAN+rVV10": 1.16, "HSE06-D3(BJ)": 1.91}, "dipole_e_Å": -1.42}, {"state": "the saddle", "is": "a saddle", "energy_eV": -0.16, "lengths_Å": {"F83–F84": 1.43, "Si47–F83": 3.01}, "bonded_neighbours_Å": {"Si47": "Si55 2.34, Ge39 2.40, Ge38 2.41, Ge50 2.43", "F83": "F84 1.43", "F84": "F83 1.43"}, "hirshfeld_charges_e": {"Si47": -0.01, "F83": 0.02, "F84": 0.03}, "gap_eV": {"r²SCAN+rVV10": 0.52, "HSE06-D3(BJ)": 1.59}, "dipole_e_Å": -1.42}, {"state": "the path's end", "is": "a minimum", "energy_eV": -4.99, "lengths_Å": {"F83–F84": 2.52, "Si47–F83": 1.71}, "bonded_neighbours_Å": {"Si47": "F83 1.71, Si55 2.33, Ge39 2.37, Ge38 2.40", "F83": "Si47 1.71, Ge50 1.98", "F84": "Ge44 1.89"}, "hirshfeld_charges_e": {"Si47": 0.16, "F83": -0.09, "F84": -0.27}, "gap_eV": {"r²SCAN+rVV10": 1.25, "HSE06-D3(BJ)": 1.63}, "dipole_e_Å": -1.38, "other_bonds_since_the_reactants": "Ge44–F84 and Ge50–F83 formed, and Si47–Ge50 parted"}]}, "structures": {"about": "Positions in Å of the reacting groups and the atoms that hold them, with the vacuum along +z. The minima and saddles are r²SCAN+rVV10's. The slab is periodic in its plane, so two bonded atoms may be printed a cell apart.", "the path's start": "Ge38 11.07 8.36 12.45; Ge39 8.30 11.05 12.61; Ge44 6.85 12.46 14.01; Si47 9.71 9.65 13.94; Ge50 8.80 7.74 15.09; Si55 11.04 11.17 15.12; F83 8.01 10.41 17.05; F84 7.87 11.81 17.25", "the saddle": "Ge38 11.06 8.36 12.47; Ge39 8.30 11.05 12.62; Ge44 6.84 12.46 14.01; Si47 9.71 9.65 13.98; Ge50 8.80 7.71 15.12; Si55 11.04 11.20 15.13; F83 8.11 10.51 16.38; F84 7.88 11.68 17.17", "the path's end": "Ge38 11.03 8.37 12.52; Ge39 8.26 11.09 12.56; Ge44 7.01 12.20 14.36; Si47 9.81 9.91 13.91; Ge50 8.64 7.05 15.45; Si55 11.19 11.35 15.13; F83 9.28 8.90 15.18; F84 7.99 11.05 15.50"}, "notes_on_the_results": {"doubts": ["By the path's end, Si47–Ge50 parted too. The search didn't ask for that, and the energies include it."]}, "run_times": ["r²SCAN+rVV10 relaxation in VASP, with the learned potential PET-MAD choosing the steps, 2 runs (80 atoms): 588 to 667 s each on 16 vCPUs (AMD EPYC).", "r²SCAN+rVV10 single point in VASP, after a rough start in RPBE, 17 runs (80 to 84 atoms): 290 to 746 s each on 32 vCPUs (AMD EPYC, Intel Xeon).", "search for the lowest product with the learned potential PET-MAD and D3(BJ), 2 runs (82 to 84 atoms): 151 to 322 s each on 16 vCPUs (Intel Xeon).", "r²SCAN+rVV10 relaxation of a molecule in VASP, with the learned potential PET-MAD choosing the steps (2 atoms): 123 s on 8 vCPUs (AMD EPYC).", "r²SCAN+rVV10 single point of a molecule in VASP, after a rough start in RPBE (2 atoms): 95 s on 8 vCPUs (AMD EPYC).", "r²SCAN+rVV10 relaxation in VASP, with the learned potential PET-MAD choosing the steps, 12 runs (82 to 84 atoms): 292 to 1,067 s each on 32 vCPUs (AMD EPYC, Intel Xeon).", "relaxations with the learned potential PET-MAD and D3(BJ) (82 atoms): 155 s on 8 vCPUs (AMD EPYC).", "search for the step's paths with the learned potential PET-MAD and D3(BJ), 2 runs (84 atoms): 853 to 5,308 s each on 16 vCPUs (AMD EPYC, Intel Xeon).", "starts for a second search with the learned potential PET-MAD and D3(BJ), 2 runs (84 atoms): 177 to 252 s each on 8 vCPUs (AMD EPYC).", "searches for saddles and their ends with a learned potential, and not DFT, 2 runs (84 atoms): 125 to 282 s each on one shared H100.", "r²SCAN+rVV10 search for saddles and their ends in VASP, with the learned potential PET-MAD choosing the steps, 2 runs (84 atoms): 27,128 to 62,477 s each on 32 vCPUs (AMD EPYC, Intel Xeon).", "rev-vdW-DF2 single point of a molecule in VASP, after a rough start in RPBE (2 atoms): 82 s on 8 vCPUs (AMD EPYC).", "RPBE single point of a molecule in VASP, after a rough start in RPBE (2 atoms): 48 s on 8 vCPUs (AMD EPYC).", "HSE06-D3(BJ) single point of a molecule in VASP, after a rough start in RPBE (2 atoms): 30 s on 8 vCPUs (AMD EPYC).", "rev-vdW-DF2 single point in VASP, after a rough start in RPBE, 8 runs (82 to 84 atoms): 233 to 2,119 s each on 16 vCPUs (AMD EPYC, Intel Xeon).", "RPBE single point in VASP, after a rough start in RPBE, 8 runs (82 to 84 atoms): 163 to 1,088 s each on 16 vCPUs (AMD EPYC, Intel Xeon).", "HSE06-D3(BJ) single point in VASP, after a rough start in RPBE, 8 runs (82 to 84 atoms): 1,199 to 2,917 s each on 32 vCPUs (AMD EPYC, Intel Xeon).", "r²SCAN+rVV10 force constants by finite differences in VASP, 8 runs (82 to 84 atoms): 3,237 to 9,021 s each on 32 vCPUs (AMD EPYC, Intel Xeon).", "r²SCAN+rVV10 force constants by finite differences in VASP (2 atoms): 323 s on 8 vCPUs (AMD EPYC).", "search for open lines to the bond with the learned potential PET-MAD and D3(BJ) (84 atoms): 550 s on 16 vCPUs (AMD EPYC).", "r²SCAN+rVV10 search for a direct attack in VASP, with the learned potential PET-MAD choosing the steps (84 atoms): 3,334 s on 32 vCPUs (AMD EPYC).", "search for an intact product with the learned potential PET-MAD and D3(BJ) (84 atoms): 323 s on 16 vCPUs (AMD EPYC)."]}